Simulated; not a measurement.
{"property": "binding of a point defect to a dislocation", "host": "AlAs", "host_structure": "zinc-blende", "dislocation": "30° Shockley partial", "burgers_vector": "1/6⟨112⟩, 2.32 Å long", "line": "⟨110⟩", "glide_plane": "{111}", "core": "As core", "form": "glide set, with its core atoms paired along the line", "defect": "interstitial Cu", "series": ["Interstitials at the 30° Shockley partial (As core) in AlAs, by defect", "Interstitial Cu at the dislocations of AlAs, by dislocation"], "definition": "The defect's energy in the perfect crystal less that at its best place found at the core, each over the same cell without it, so that a positive value means attraction. The defect is defined by the atoms added and removed, and may take any shape. The main value has the Fermi level at the middle of each method's own gap, and on each side the charge that HSE06 makes stable there, among those found. The cores' own bands keep their filling.", "cell": "A periodic cell of 576 atoms, 16.1 Å long along the line, has two straight dislocations of opposite sign, joined by a ribbon of intrinsic stacking fault. Each lies 19 Å from the nearest other, and the cell was strained to cancel its mean stress, except along the line. The two cores are chemically unlike, and can carry opposite charges, which shifts each one's electrostatic potential. One dislocation takes the defect.", "method": "Plane-wave PAW DFT in our DFT code, at 0 K, with no vibrations or spin–orbit coupling. Every run has a cutoff of 330 eV (the middle of its fade, and below the program's default for many elements), with our DFT code's larger frozen core for As, and Gaussian smearing of 0.01 eV. r²SCAN relaxed the structures, at its own lattice. The values in HSE06 and a dielectric-dependent r²SCAN hybrid (12.1% exact exchange, which is 1/ε∞ in r²SCAN) are single points on those. Each supercell's energy follows our DFT code's search for lower electronic states, magnetic ones included. The reference is a perfect supercell of 576 atoms with the same length along the line. Forces are under 0.02 eV/Å, at the k-point (¼, ¼, ¼). Charged cells have Kumagai and Oba's correction, with r²SCAN's static permittivity (a mean of 10.3), and the two cells are aligned by the potential at the atoms farthest from the cores. A charge counts only where our own test finds its carriers bound to the defect, and not spread through the cell or along a core. A carrier that only a hybrid's own relaxation would trap is missed.", "search": "At the core the learned potential PET-MAD made 96 relaxations, from unlike hollows and other places and from random leaps. At each charge of the main search another learned potential relaxed 76 starts. In 176 more in all, the interstitial had changed places with a near atom. DFT relaxed 24 structures: the lowest of those, and at other charges its own lowest and some with a bond opened, and some for their likeness to the crystal's best. The perfect crystal was searched likewise, with 15 in DFT.", "known_errors": "This kind of calculation missed its small check against measurements. In Si, r²SCAN binds neutral O 44% and neutral B 90% more strongly than measured, and neutral Au 53% more weakly, though measurements average over sites. A weaker check of sites, mostly against images of nitride alloys, passed with 9 of 10: in eight cases in GaN, AlN and diamond (four from one experiment) r²SCAN puts the solute on the observed side of the core, as its size alone would, and in GaN it picks the dislocation that gathers more Al, but not the one that gathers more Mg. Binding energies in other hosts, and the charge levels, are unchecked. In 15 repeats, a cell with 1.8 times the atoms changed r²SCAN's binding by 0.025 eV (3%) on average, and by up to 0.08 eV (20%) for a charged dopant in GaAs. In 5, a longer line changed it by 0.016 eV (1%) on average. In 29 random cases, two searches from different seeds, one twice as wide and neither with exchanges of atoms, gave main values within 0.05 eV in 25. For a vacancy and an interstitial in SiC they differed by 0.6 and 0.7 eV (19 and 66%). In 6 cases the energy at some charge differed by over 0.1 eV, so the other charges and the levels are less sure. On 67 bindings in 14 semiconductors, r²SCAN in VASP differed by 0.024 eV (2%) on average, and at most by 0.18 eV (43%), for Cu in InP. That leaves out five in which VASP ended in another spin state, and those in which it gave no value. In 58 tests of r²SCAN, PBEsol and RPBE on small cells, these settings gave forces within 0.5% of those at 600 eV with the default cores.", "doubts": ["A charged defect's binding here includes the electrostatic potential of a charged line, which depends on the distance to the other core, and in a real crystal on its screening."], "charge": {"at_the_core": -1, "in_the_perfect_crystal": 1}, "binding_energy_eV": {"r²SCAN": 1.34, "HSE06": 1.03, "dielectric-dependent r²SCAN hybrid": 1.27}, "agreement": "All find attraction. They span 0.31 eV, or 26% of their mean size.", "by_charge": {"+3": {"r²SCAN at the core": "changes the other dislocation's bonds, probably by passing carriers to it", "r²SCAN in the perfect crystal": "leaves holes in a band"}, "+1": {"r²SCAN at the core": "3 As + 3 Al at 2.37–2.65 Å, 0.0 μB", "r²SCAN in the perfect crystal": "4 As + 6 Al at 2.49–2.89 Å, 0.0 μB", "binding_eV": {"r²SCAN": -0.01, "HSE06": -0.1}}, "0": {"r²SCAN at the core": "3 As + 3 Al at 2.34–2.56 Å, 1.0 μB, and metastable, as freeing carriers to a band gains 0.39 eV", "r²SCAN in the perfect crystal": "4 Al + 3 As at 2.44–2.98 Å, 1.0 μB"}, "−1": {"r²SCAN at the core": "2 As + 2 Al at 2.32–2.84 Å, 0.0 μB", "r²SCAN in the perfect crystal": "4 Al + 3 As at 2.42–2.61 Å, 0.0 μB", "binding_eV": {"r²SCAN": 3.12, "HSE06": 3.23}}, "−2": {"r²SCAN at the core": "2 As + 2 Al at 2.32–2.89 Å, 1.0 μB, but not stable while the clean core is neutral, so the core itself may hold these carriers", "r²SCAN in the perfect crystal": "not calculated"}, "−3": {"r²SCAN at the core": "2 As + 1 Al at 2.29–2.56 Å, 0.0 μB, but not stable while the clean core is neutral, so the core itself may hold these carriers", "r²SCAN in the perfect crystal": "leaves electrons in a band"}}, "charge_levels": {"about": "Transitions between the charges that count, in eV above the perfect crystal's valence edge, so with no shallow, hydrogen-like ones. HSE06 has only the charges that r²SCAN makes stable in or near its gap, at the core or in the crystal. The core's are given only within the window in which the clean core stays neutral, as judged by the clean array's bands and by opening a bond to trap two carriers.", "r²SCAN": {"crystal's_gap": 1.81, "in_the_perfect_crystal": {"+1/−1": 1.8}, "window": [0.69, 1.05], "at_the_core": "none found", "binding_eV_with_the_Fermi_level_at_the_window's_ends": [0.91, 1.63]}, "HSE06": {"crystal's_gap": 2.09, "in_the_perfect_crystal": "none found", "window": [0.68, 1.34], "at_the_core": "none found", "binding_eV_with_the_Fermi_level_at_the_window's_ends": [0.3, 1.62]}}, "by_place": {"about": "r²SCAN's binding at each unlike place that it relaxed, with the charge +1 there and in the perfect crystal. It leaves out 3 where the defect didn't hold that charge or the other dislocation changed, which may be lower.", "columns": ["x from the core's middle (Å)", "y", "the clean site's volume (% over the crystal's)", "nearest atoms", "binding (eV)"], "rows": [[-0.3, 1.2, 4.3, "3 As + 3 Al at 2.37–2.65 Å", -0.01], [-1.4, -4.9, -2.0, "4 As + 6 Al at 2.47–2.95 Å", -0.09], [2.1, -4.9, -1.0, "4 As + 6 Al at 2.45–3.01 Å", -0.1], [2.8, 1.8, 1.8, "4 As + 5 Al at 2.47–3.07 Å", -0.12]]}, "structures_in_r²SCAN": {"about": "Of the main states. Atoms are given in Å from the guest, with z along the line, and at the core y normal to {111}. The crystal's nearest neighbours are 2.46 Å apart. An interstitial's clean site is the six nearest atoms of the clean cell. A Löwdin charge depends on its basis, and suits only a comparison of the two places.", "clean_core": {"period_ang": 8.03, "in_8.03_ang_of_line": {"rings_of_3_4_5_or_7_atoms": {"5": 3}, "atoms_without_their_four_usual_neighbours": {"As bonded to 3 Al and 1 As": 2}}, "shortest_and_longest_bonds_ang": {"Al–As": [2.41, 2.55], "As–As": [2.53, 2.53]}, "least_and_greatest_bond_angle_deg": [91, 125]}, "at_the_core": {"ang_from_the_core's_middle": 1.0, "side": "the extra half-plane's (compressed)", "clean_site's_Voronoi_volume_percent_over_the_crystal's": 2.9, "electron's_potential_energy_at_the_clean_site_over_the_far_atoms'_eV": -0.43, "nearest_atoms": "2 As + 2 Al at 2.32–2.84 Å", "host_atoms_that_moved_over_0.3_bonds": 1, "Lowdin_charge_e": 0.67, "moment_added_to_the_cell_muB": 0.0, "charge_correction_eV": 0.07, "atoms": ["Cu 0.00 0.00 0.00", "As 0.02 0.06 2.32", "As -0.04 0.06 -2.32", "Al -2.04 1.03 -1.21", "Al 0.02 -2.30 -1.68", "Al 2.16 1.01 -2.04", "Al 2.18 1.04 2.03", "As 3.33 0.21 0.02", "As 1.16 -3.12 0.35", "Al 0.02 -2.34 2.41", "As -3.29 0.23 0.78", "Al -2.10 1.07 2.81", "As -1.73 3.47 -0.80", "As -2.28 -3.11 -1.41", "Al -3.39 -2.24 0.63", "Al 3.44 -2.25 0.18", "As 1.90 3.45 1.59", "Al 0.65 4.22 -0.49"]}, "in_the_perfect_crystal": {"nearest_atoms": "4 As + 6 Al at 2.49–2.89 Å", "host_atoms_that_moved_over_0.3_bonds": 0, "Lowdin_charge_e": 0.83, "moment_added_to_the_cell_muB": 0.0, "charge_correction_eV": 0.07, "atoms": ["Cu 0.00 0.00 0.00", "As 0.00 -2.49 0.00", "As -1.18 0.83 -2.04", "As 2.35 0.83 0.00", "As -1.18 0.83 2.04", "Al 2.36 -1.66 0.00", "Al -1.18 -1.66 2.04", "Al 1.18 1.67 2.04", "Al -1.18 -1.67 -2.04", "Al 1.18 1.67 -2.04", "Al -2.36 1.67 0.00"]}}, "run_times": ["r²SCAN relaxation of the host alone in the dipole's cell, with a search for lower electronic states, in our DFT code (576 atoms): 28 s on one H100.", "a search of a defect's sites and shapes, with the learned potential PET-MAD, 2 runs (576 atoms): 269 to 477 s each on 16 vCPUs (AMD EPYC).", "r²SCAN relaxation of the defect in the dipole's cell, with a search for lower electronic states, in our DFT code, 24 runs (577 atoms): 48 to 165 s each on one H100.", "relaxations with a learned potential, and not DFT, 16 runs (577 atoms): 5 to 28 s each on one shared H100.", "r²SCAN relaxation of the host after the guest has left, in the dipole's cell, with a search for lower electronic states, in our DFT code, 3 runs (576 atoms): 49 to 55 s each on one H100.", "HSE06 single point of the defect in the dipole's cell, with a search for lower electronic states, in our DFT code, 4 runs (577 atoms): 60 to 66 s each on one H100.", "HSE06 single point of the host alone in the dipole's cell, with a search for lower electronic states, in our DFT code (576 atoms): 48 s on one H100.", "r²SCAN relaxation of carriers that the clean core traps, in the dipole's cell, with a search for lower electronic states, in our DFT code, 2 runs (576 atoms): 32 to 42 s each on one H100.", "HSE06 single point of carriers that the clean core traps, in the dipole's cell, with a search for lower electronic states, in our DFT code (576 atoms): 60 s on one H100.", "dielectric-dependent r²SCAN hybrid single point of the defect in the dipole's cell, with a search for lower electronic states, in our DFT code (577 atoms): 84 s on one H100.", "dielectric-dependent r²SCAN hybrid single point of the host alone in the dipole's cell, with a search for lower electronic states, in our DFT code (576 atoms): 67 s on one H100.", "r²SCAN relaxation of the host alone in the perfect supercell, with a search for lower electronic states, in our DFT code (576 atoms): 24 s on one H100.", "r²SCAN relaxation of the defect in the perfect supercell, with a search for lower electronic states, in our DFT code, 15 runs (577 atoms): 38 to 73 s each on one H100.", "HSE06 single point of the defect in the perfect supercell, with a search for lower electronic states, in our DFT code, 2 runs (577 atoms): 61 to 78 s each on one H100.", "HSE06 single point of the host alone in the perfect supercell, with a search for lower electronic states, in our DFT code (576 atoms): 50 s on one H100.", "dielectric-dependent r²SCAN hybrid single point of the defect in the perfect supercell, with a search for lower electronic states, in our DFT code (577 atoms): 76 s on one H100.", "dielectric-dependent r²SCAN hybrid single point of the host alone in the perfect supercell, with a search for lower electronic states, in our DFT code (576 atoms): 72 s on one H100."]}